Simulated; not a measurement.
{"fragment": "AlCl3", "formula": "AlCl3", "face": "Al₃Sc(111)", "about": "Part of a network of reactions for the thermal atomic layer deposition of Al3Sc on itself. The slab was cut from the crystal at rev-vdW-DF2's lattice (a = 4.094 Å), and is 7.3 Å thick, with its lowest 50% of atoms held and Al and Sc outermost. In rev-vdW-DF2 it had the lowest surface energy of 9 endings of 5 low-index faces that aren't polar, each in its smallest cell, at chemical potentials midway between those of the film's equilibria with its two neighbouring solids. In rev-vdW-DF2's tests of this slab with Cl, CO and an adatom, a finer k-mesh than the energies' moved an energy of adsorption by up to 0.03 eV (2.3%), a wider cell (where the site was the same) by 0.04 eV (2.8%), and more held layers by 0.11 eV (7.6%), where the percentages are of those energies' mean size.", "method": "Plane-wave PAW DFT. rev-vdW-DF2 made the structures and vibrations, from starts that learned potentials proposed, and r²SCAN+rVV10, optB88-vdW and RPBE are single points on those structures. optB88-vdW is close kin to rev-vdW-DF2, so their agreement shows little, and RPBE has no dispersion, so it binds large fragments too weakly. A star marks what is adsorbed. Each fragment is alone in its cell on a clean face, where a film that grows is crowded and rough. Energies are electronic, with no zero-point energy unless they say so. The slab is Al48Sc16, with its lowest 32 atoms held, in a cell of 1.16 nm² by 25 Å, with a dipole correction. Its k-mesh is 2×2 shifted for structures and 3×3 shifted for energies, which are extrapolated from a Gaussian smearing of 0.2 eV. Each energy had a search for lower electronic states. rev-vdW-DF2's also tested for a magnet, and the other methods have spin only where it found one. Free molecules and solids were relaxed in rev-vdW-DF2 too, in cells and meshes of their own, and each method has one cutoff for them and the slab. Atoms count as bonded within 1.22 times the sum of their covalent radii plus 0.1 Å, and hollows of different stacking aren't told apart. Wavenumbers are with the slab held still, so by the reduced mass the stretch of a bond to one of its atoms is too low, by up to about half where that atom is much the lighter.", "search": "The learned potential PET-MAD relaxed 112 starts, which were made by bringing the free molecule down onto the face, and as that could put its centre on the slab, 48 more that were docked. It then tried 64 changes to the lowest. Another learned potential relaxed 144 more starts. DFT relaxed 5 of the proposed structures.", "known_errors": ["Against 9 binding energies of H, O and small molecules on Ru, Rh and Ir, derived from measurements, the mean absolute error was 0.33 eV (29% of the mean size) in rev-vdW-DF2, 0.49 (43%) in r²SCAN+rVV10, 0.33 (29%) in optB88-vdW and 0.29 (25%) in RPBE. In rev-vdW-DF2, all of them were too strong. RPBE's error is mostly that of NH₃ and two alkanes, which it binds too weakly or not at all. In rev-vdW-DF2, 7 differences between them of over 0.2 eV (0.61 on average) were 25% off, and 100% had the right sign. So rev-vdW-DF2 missed our pass mark (0.2 eV and 25%, with differences under 50% off and 85% right in sign). Trends between faces are barely tested. No measured case had a halogen, a precursor or a large ligand, or was on Mo or a compound.", "In all 26 whole reactions that were checked against tabulated enthalpies (of metal halides, carbonyls and RuO₄), all four methods put the way from the gaseous precursor to the film too far uphill, by a mean 1.6 to 1.9 eV a molecule (47% to 57% of the mean size). Their spread doesn't show this error, and how it's shared among the steps is unknown.", "A random 75 early fragments were searched again, about three times as hard and from another seed. In rev-vdW-DF2 that found a state over 0.1 eV lower (3% of a mean formation energy) in 6 of them, by at most 0.8 eV. The larger ones among them had had about 50 to 65 starts on PET-MAD, where later ones have 112."], "adsorption_energy_eV": {"reaction": "AlCl3(g) → AlCl3*", "rev-vdW-DF2": -1.8, "r²SCAN+rVV10": -1.85, "optB88-vdW": -1.84, "RPBE": -0.9, "range": "0.95 eV, 59% of their mean size (0.05 eV without RPBE)", "signs": "agree"}, "formation_energy_eV": {"reaction": "Al(solid) + 3 HCl(g) → AlCl3* + 1.5 H2(g)", "rev-vdW-DF2": -4.8, "r²SCAN+rVV10": -4.97, "optB88-vdW": -5.12, "RPBE": -3.79, "range": "1.33 eV, 28% of their mean size (0.32 eV without RPBE)", "signs": "agree"}, "desorption": {"about": "Whole, by detailed balance with an ideal gas, assuming that every collision sticks with no barrier, on 15 sites a nm². It may react sooner. The adsorbate's atoms vibrate harmonically on a rigid slab, with imaginary modes and those under 50 cm⁻¹ raised to that, which understates the entropy of what is loosely bound.", "°C": [200, 300, 400], "rev-vdW-DF2_zero_point_change_on_adsorbing_eV": -0.0, "free_energy_of_adsorption_at_10_Pa_eV": {"rev-vdW-DF2": [-0.6, -0.37, -0.13], "r²SCAN+rVV10": [-0.65, -0.42, -0.18], "optB88-vdW": [-0.64, -0.41, -0.17], "RPBE": [0.29, 0.53, 0.76]}, "log10_rate_constant_per_s": {"rev-vdW-DF2": [-2.6, 0.6, 2.8], "r²SCAN+rVV10": [-3.1, 0.1, 2.4], "optB88-vdW": [-3.0, 0.2, 2.5], "RPBE": [7.0, 8.4, 9.5], "range": [10.1, 8.3, 7.1], "range_without_RPBE": [0.5, 0.5, 0.4]}}, "in_rev-vdW-DF2": {"bonded": "Al to 2 Al and 1 Sc; Cl to 1 Al and 1 Sc; Cl to 1 Sc", "bonds_to_the_slab_Å": {"Al1–Al(s)": [2.62, 2.98], "Al1–Sc(s)": [3.14], "Cl2–Sc(s)": [2.83], "Cl2–Al(s)": [2.84], "Cl3–Sc(s)": [2.65]}, "own_bonds_Å": {"Al1–Cl2": 2.35, "Al1–Cl3": 2.24, "Al1–Cl4": 2.13}, "bader_charge_e": -1.03, "bader_charges_e": {"Al1": 1.41, "Cl2": -0.82, "Cl3": -0.81, "Cl4": -0.8}, "work_function_eV": {"clean": 4.43, "with_it": 5.06}, "d_band_centre_of_the_bonded_atoms_when_clean_eV": 1.95, "largest_move_of_a_slab_atom_Å": 0.28, "wavenumbers_cm-1": "43 46 56 61 86 102 137 155 206 279 365 495", "poses_and_their_eV_above_it_on_the_structures_mesh": [["Al to 2 Al and 1 Sc; Cl to 1 Al and 1 Sc; Cl to 1 Sc", 0.0], ["Al to 2 Al and 1 Sc; Cl to 1 Sc", 0.02], ["Al to 2 Al and 1 Sc; Cl to 1 Sc; Cl to 1 Al and 1 Sc", 0.02], ["Al to 3 Al; Cl to 1 Sc (×3)", 0.19]], "structure_Å": "Al1 0.00 0.00 2.17; Cl2 1.88 -1.41 2.24; Cl3 0.58 2.11 2.65; Cl4 -1.20 -0.72 3.77; Sc(s) 0.20 2.29 0.03; Al(s) -1.30 -0.23 -0.10; Al(s) 1.71 -0.09 -0.27; Sc(s) 3.01 -2.65 -0.04"}, "run_times": ["a search for a fragment's poses with the learned potential PET-MAD (68 atoms): 628 s on 16 vCPUs (AMD EPYC).", "relaxations with a learned potential, and not DFT (68 atoms): 16 s on one shared H100.", "rev-vdW-DF2 relaxation of a slab, 6 runs (64 to 68 atoms): 17 to 105 s each on 16 vCPUs (AMD EPYC, Intel Xeon).", "rev-vdW-DF2 single point on a slab, with a search for lower electronic states, 4 runs (64 to 68 atoms): 14 to 183 s each on 16 vCPUs (AMD EPYC).", "r²SCAN+rVV10 single point on a slab, with a search for lower electronic states, 2 runs (64 to 68 atoms): 59 to 100 s each on 16 vCPUs (AMD EPYC).", "optB88-vdW single point on a slab, with a search for lower electronic states, 2 runs (64 to 68 atoms): 23 to 31 s each on 16 vCPUs (AMD EPYC).", "RPBE single point on a slab, with a search for lower electronic states, 2 runs (64 to 68 atoms): 12 to 26 s each on 16 vCPUs (AMD EPYC, Intel Xeon).", "rev-vdW-DF2 force constants of an adsorbate by finite differences in the DFT code (68 atoms): 232 s on 16 vCPUs (AMD EPYC)."]}